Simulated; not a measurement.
{"formula": "K4SrP2S8", "space_group": "Ibam", "property": "relaxed structure and formation energy", "method": {"name": "r²SCAN+rVV10", "program": "dft"}, "notes": ["A learned potential took the relaxation's first steps, and DFT finished it. No distortion of lower symmetry was looked for, except any that an order of spins or orbitals brings, so the crystal may be unstable against one.", "The hull is built from a list of measured and predicted phases of these elements, in the same method. Most of those were relaxed by a learned potential and then loosely by DFT, which in a few left the potential's cell as it was.", "A label such as K1 counts that element's sites, in the structure's order.", "Our list of phases has no other structure of this formula, so none was compared.", "The gap in r²SCAN+rVV10 is typically 20 to 30% too narrow, by our tests."], "structure": {"cell": {"a": 8.764, "b": 18.059, "c": 9.697}, "sites": [["K", "8g", 0, 0.244, 0.25], ["K", "8j", 0.1246, 0.4179, 0], ["Sr", "4a", 0, 0, 0.25], ["P", "8j", 0.207, 0.1298, 0], ["S", "8j", 0.0233, 0.8932, 0], ["S", "8j", 0.2468, 0.2405, 0], ["S", "16k", 0.1987, 0.4185, 0.3299]], "relaxed_in": "r²SCAN+rVV10", "before_relaxation": {"source": "a guess, made by putting other elements into another crystal's structure, and relaxing or resizing it with learned potentials", "space_group": "Ibam", "cell": {"a": 8.856, "b": 18.365, "c": 9.756}, "sites": [["K", "8g", 0, 0.2424, 0.25], ["K", "8j", 0.1228, 0.4173, 0], ["Sr", "4a", 0, 0, 0.25], ["P", "8j", 0.206, 0.1291, 0], ["S", "8j", 0.0225, 0.8931, 0], ["S", "8j", 0.2463, 0.2382, 0], ["S", "16k", 0.2015, 0.4187, 0.3306]]}}, "values": {"formation_energy_eV_per_atom": -1.285, "energy_above_hull_meV_per_atom": 0, "cohesive_energy_eV_per_atom": 3.77, "band_gap_eV": 3.3, "gap_is_direct": false, "least_direct_gap_eV": 3.35, "density_g_per_cm3": 2.43, "volume_Å3_per_atom": 25.58, "magnetic_order": "none", "dimensions_of_bonding": 3, "is_polar": false, "nearest_neighbours_Å": {"P–S": 2.03, "Sr–S": 3.11, "K–S": 3.12}, "neighbours": {"K1": "8 S at 3.25 to 3.68 Å [2 more S at 4.02 Å]", "K2": "8 S at 3.12 to 3.45 Å", "Sr": "8 S (4 at 3.11 and 4 at 3.12 Å)", "P": "4 S (1 at 2.03, 2 at 2.04 and 1 at 2.06 Å)", "S1": "1 P at 2.06 Å, 2 Sr at 3.11 Å and 3 K (1 at 3.12 and 2 at 3.47 Å)", "S2": "1 P at 2.03 Å and 5 K (2 at 3.25, 2 at 3.30 and 1 at 3.38 Å)", "S3": "1 P at 2.04 Å, 1 Sr at 3.12 Å and 4 K at 3.26 to 3.68 Å"}, "shortest_distances_of_other_pairs_Å": {"K–P": 3.66, "K–K": 3.68}, "lowest_mixture_of_other_formulas": [{"formula": "K3PS4", "space_group": "Pnma", "share_of_atoms": 0.533, "formation_energy_eV_per_atom": -1.195, "structure_is_from": "the Materials Project"}, {"formula": "KSrPS4", "space_group": "Pnma", "share_of_atoms": 0.467, "formation_energy_eV_per_atom": -1.371}], "energy_above_that_mixture_meV_per_atom": -8}, "notes_on_the_results": {"notes": ["Through its 8 S, Sr shares edges with 2 Sr and 4 P. Through its 4 S, P shares edges with 2 Sr. That count leaves out K.", "The formation energy is relative to bcc K, fcc Sr (ferromagnetic in r²SCAN+rVV10, unlike the real metal; the moments lower that metal by about 8 meV per Sr atom), black P (measured enthalpies usually start from red P or else from white P, which lies higher) and orthorhombic S₈.", "The relaxed crystal is itself among the listed phases, one built by analogy with a form of K₄EuP₂S₈.", "No moments survive from a start with parallel spins.", "The band gap is indirect, from a point near k = (0, 0.67, 0) to Γ. At their nearest, the two edges' k-points lie 0.23 Å⁻¹ apart. The least direct gap lies at a point near k = (0, 0.22, 0). Here k is in the reciprocal axes of the conventional cell."], "on_the_method": {"known_error": "On compounds with a large volume per atom in our tests, it missed measured formation enthalpies by 0.06 eV per atom and volumes by 1.7% on average. Its competing phases and elements may have used any of our builds. Put on one zero, their energies agreed within 0.13 meV per atom in nine of ten, but about one magnetic run in fifty ended in another state."}}, "run_times": {"relaxation_and_ground_state": ["The learned potential PET-MAD, first guess at the structure, which DFT may not use (30 atoms): 9 s on 4 vCPUs (AMD EPYC).", "r²SCAN+rVV10 single point, 2 runs (30 atoms): 12 s (48 k-points) and 16 s (16 k-points, spin-polarised) on 16 vCPUs (Intel Xeon).", "r²SCAN+rVV10 relaxation (30 atoms, 16 k-points, 7 steps): 26 s on 16 vCPUs (Intel Xeon).", "r²SCAN+rVV10 single point with band energies, 3 runs (30 atoms, 16 k-points): from 12 s (bands at 8 k-points) to 19 s (bands at 46 k-points) on 16 vCPUs (Intel Xeon), summing to 49 s.", "Together these used 28 vCPU-minutes."]}}